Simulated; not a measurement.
{"material": "Sr(001) on TiAl-ended Ti₃AlC(111) (antiperovskite structure)", "family": "metal films on conducting carbides and nitrides", "design": {"metal": "Sr(001)", "substrate": "Ti3AlC(111):TiAl"}, "interface": "Sr(001) on TiAl-ended Ti₃AlC(111) (antiperovskite structure)", "metal_structure": "fcc", "model": "A clean film on a clean face, at 0 K. It is strained to a common cell with at least six of its atoms to a layer, and never to a smaller one or a multiple of that, even where the two lattices match, so it usually meets the face at many different sites. The work of adhesion is the work to part them, or twice the metal's surface energy if that is less. The contact angle follows from it by the Young–Dupré equation.", "method": "r²SCAN+rVV10 with PAW at 450 eV, in the DFT code. The learned potential PET-MAD searched for the face's reconstruction and the film's placing, and DFT relaxed the lowest that it found, with the ceramic's lower half held and the film's outer layers rigid. There is no dipole correction. Each material's crystal and surface energy, and an insulator's band edges, were calculated once beforehand, and aren't among this design's timed runs.", "check_against_measurements": {"summary": "The work of adhesion was compared with published wetting, mostly read at second hand (Samsonov 1980, Xiao 1996, Nicholas 1998, Frage 2002, and others). Nearly all is of liquid drops, whose works were divided by 0.78, the median ratio of the liquids' measured tensions to the calculated surface energies. Only six pairs on these crystals were scored, too few for a verdict. Changes between Ag, Cu, Co and Ni on TiN were 0.89 J/m² off, against 1.68 for predicting none. The one change of substrate was 2.7 J/m² off, against a single doubtful angle for Co on ZrN, so the least change is supported only for a change of metal. On TiN and TiC, Ag, Cu, Co and Sn came out 0.5 to 1.2 J/m² too high. Pairs that reacted in the laboratory or were disputed were left out, though some are allowed here, such as Co on TiC. The angle was not scored, and the height is unchecked. Those six are all on the rock salt structure. Two that were found later, Cu on Mo₂C and Ag on Ti₂SnC, were missed by 0.1 and 0.2 J/m². The second was calculated to wet fully, so its value is just twice silver's surface energy. The other structures are unchecked, as are films of Sb, Bi and compounds.", "properties": {"work of adhesion": {"bar": "missed, with an error in a change of 1.30 J/m² where at most 0.45 was allowed, on 4 independent changes where 8 were needed", "least_change_taken_as_resolved": "1.5 J/m²"}}}, "warnings": ["This face's ending names its highest atoms, or an ionic crystal's highest cation, which needn't make up its whole outer plane."], "caution": "Some of these results are doubtful; see the notes after them.", "work_of_adhesion_J_per_m2": 0.84, "work_to_part_J_per_m2": 1.86, "work_to_part_before_sides_relax_J_per_m2": 1.91, "work_to_part_by_PET_MAD_J_per_m2": 1.42, "given_back_as_sides_relax_J_per_m2": {"film": 0.03, "ceramic": 0.02}, "contact_angle_degrees": 0, "metal_surface_energy_J_per_m2": 0.42, "ceramic_surface_energy_mean_of_both_faces_J_per_m2": 2.89, "first_layer_above_highest_ceramic_atom_angstrom": 2.89, "first_layer_to_nearest_ceramic_atom": {"Sr–Ti": {"least_angstrom": 3.09, "mean_angstrom": 3.28, "film_atoms": 9, "film_atoms_near_the_least": 8, "near_means_within_angstrom": 0.35}, "Sr–Al": {"least_angstrom": 3.27, "mean_angstrom": 3.54, "film_atoms": 9, "film_atoms_near_the_least": 6, "near_means_within_angstrom": 0.35}, "Sr–C": {"least_angstrom": 4.4, "mean_angstrom": 4.61, "film_atoms": 9, "film_atoms_near_the_least": 6, "near_means_within_angstrom": 0.35}}, "in_the_top_angstrom_of_a_cell_of_the_bare_face": "1 Al and 3 Ti", "area_angstrom2": 149.9, "film_principal_strains": [-0.03, -0.0666], "angle_as_laid_between_film_shortest_in_plane_bond_and_face_shortest_repeat_degrees": 16.1, "k_mesh": [4, 1, 1], "crystals": ["Ti₃AlC is indexed in Pm-3m, with a = 4.160 Å, as DFT relaxed it. It started from the Materials Project's entry mp-3271, which PET-MAD relaxed first."], "structure_relaxed_by_PET_MAD": {"cell_angstrom": [[5.884, 0.0, 0.0], [-2.942, 25.477, 0.0], [0.0, 0.0, 31.768]], "elements": ["Ti", "Ti", "Ti", "Ti", "Ti", "Ti", "Ti", "Ti", "Ti", "Ti", "Ti", "Ti", "Ti", "Ti", "Ti", "Al", "Al", "Al", "Al", "Al", "C", "C", "C", "C", "C", "Ti", "Ti", "Ti", "Ti", "Ti", "Ti", "Ti", "Ti", "Ti", "Ti", "Ti", "Ti", "Ti", "Ti", "Ti", "Al", "Al", "Al", "Al", "Al", "C", "C", "C", "C", "C", "Ti", "Ti", "Ti", "Ti", "Ti", "Ti", "Ti", "Ti", "Ti", "Ti", "Ti", "Ti", "Ti", "Ti", "Ti", "Al", "Al", "Al", "Al", "Al", "C", "C", "C", "C", "C", "Ti", "Ti", "Ti", "Ti", "Ti", "Ti", "Ti", "Ti", "Ti", "Ti", "Ti", "Ti", "Ti", "Ti", "Ti", "Al", "Al", "Al", "Al", "Al", "C", "C", "C", "C", "C", "Sr", "Sr", "Sr", "Sr", "Sr", "Sr", "Sr", "Sr", "Sr", "Sr", "Sr", "Sr", "Sr", "Sr", "Sr", "Sr", "Sr", "Sr", "Sr", "Sr", "Sr", "Sr", "Sr", "Sr", "Sr", "Sr", "Sr", "Sr", "Sr", "Sr", "Sr", "Sr", "Sr", "Sr", "Sr", "Sr"], "positions_angstrom": [[-1.466, 21.204, 13.728], [4.465, 0.863, 13.552], [1.419, 5.95, 13.834], [4.485, 11.018, 13.556], [1.449, 16.153, 13.733], [2.967, 23.803, 13.683], [2.909, 3.426, 13.668], [0.025, 8.512, 13.679], [2.943, 13.589, 13.69], [-0.009, 18.691, 13.689], [1.458, 21.246, 13.639], [1.505, 0.831, 13.803], [4.339, 5.938, 13.54], [1.516, 11.049, 13.811], [-1.509, 16.096, 13.642], [0.034, 23.804, 13.732], [-0.049, 3.411, 13.759], [2.984, 8.487, 13.752], [-0.009, 13.565, 13.732], [2.931, 18.684, 13.726], [2.973, 22.084, 12.536], [2.892, 1.7, 12.533], [0.041, 6.791, 12.539], [2.914, 11.882, 12.533], [-0.004, 16.981, 12.533], [1.5, 22.948, 11.333], [1.419, 2.533, 11.348], [4.46, 7.659, 11.317], [1.438, 12.722, 11.346], [-1.47, 17.828, 11.325], [2.944, 0.005, 11.328], [-0.007, 5.096, 11.334], [2.954, 10.183, 11.336], [-0.009, 15.278, 11.34], [2.951, 20.383, 11.336], [-1.44, 22.922, 11.345], [4.363, 2.573, 11.323], [1.52, 7.622, 11.354], [4.383, 12.742, 11.322], [1.474, 17.833, 11.342], [0.02, 0.004, 11.334], [2.911, 5.095, 11.329], [0.036, 10.183, 11.332], [2.92, 15.284, 11.349], [0.005, 20.385, 11.35], [0.009, 23.779, 10.127], [-0.015, 3.398, 10.126], [2.954, 8.49, 10.126], [-0.008, 13.586, 10.127], [2.94, 18.684, 10.128], [-1.471, 24.628, 8.925], [4.413, 4.246, 8.925], [1.471, 9.342, 8.925], [-1.471, 14.437, 8.925], [1.471, 19.532, 8.925], [-0.0, 22.08, 8.925], [-0.0, 1.698, 8.925], [2.942, 6.794, 8.925], [-0.0, 11.889, 8.925], [2.942, 16.985, 8.925], [1.471, 24.628, 8.925], [1.471, 4.246, 8.925], [4.413, 9.342, 8.925], [1.471, 14.437, 8.925], [-1.471, 19.532, 8.925], [2.942, 22.08, 8.925], [2.942, 1.698, 8.925], [0.0, 6.794, 8.925], [2.942, 11.889, 8.925], [0.0, 16.985, 8.925], [5.884, 0.0, 7.68], [2.942, 5.096, 7.68], [-0.0, 10.191, 7.68], [2.942, 15.286, 7.68], [-0.0, 20.382, 7.68], [-1.479, 21.235, 6.455], [4.404, 0.854, 6.455], [1.462, 5.949, 6.455], [4.404, 11.044, 6.455], [1.462, 16.14, 6.455], [2.941, 23.772, 6.454], [2.941, 3.39, 6.454], [-0.001, 8.485, 6.454], [2.941, 13.581, 6.454], [-0.001, 18.676, 6.454], [1.477, 21.236, 6.453], [1.477, 0.854, 6.453], [4.419, 5.95, 6.453], [1.477, 11.045, 6.453], [-1.465, 16.14, 6.453], [-0.0, 23.779, 6.577], [-0.0, 3.397, 6.577], [2.941, 8.492, 6.577], [-0.0, 13.588, 6.577], [2.941, 18.683, 6.577], [2.941, 22.082, 5.5], [2.941, 1.7, 5.5], [-0.001, 6.795, 5.5], [2.941, 11.891, 5.5], [-0.001, 16.986, 5.5], [-1.47, 5.949, 16.629], [1.476, 3.132, 16.694], [-1.411, 11.592, 16.629], [1.509, 8.777, 16.695], [-1.495, 17.291, 16.683], [1.484, 14.44, 16.704], [-1.441, 22.944, 16.698], [1.498, 20.08, 16.682], [1.463, 25.785, 16.623], [1.482, 5.952, 19.988], [-1.457, 3.129, 20.01], [1.492, 11.604, 19.986], [-1.455, 8.777, 20.014], [1.488, 17.27, 20.008], [-1.451, 14.429, 20.008], [1.484, 22.944, 20.009], [-1.454, 20.1, 20.014], [-1.461, 25.772, 19.99], [-1.459, 5.951, 23.236], [1.483, 3.12, 23.236], [-1.459, 11.613, 23.236], [1.483, 8.782, 23.236], [-1.459, 17.274, 23.236], [1.483, 14.443, 23.236], [-1.459, 22.936, 23.236], [1.483, 20.105, 23.236], [1.483, 25.766, 23.236], [1.483, 5.951, 26.268], [-1.459, 3.12, 26.268], [1.483, 11.613, 26.268], [-1.459, 8.782, 26.268], [1.483, 17.274, 26.268], [-1.459, 14.443, 26.268], [1.483, 22.936, 26.268], [-1.459, 20.105, 26.268], [-1.459, 25.766, 26.268]]}, "structure_relaxed_by_DFT": {"cell_angstrom": [[5.884, 0.0, 0.0], [-2.942, 25.477, 0.0], [0.0, 0.0, 31.768]], "elements": ["Ti", "Ti", "Ti", "Ti", "Ti", "Ti", "Ti", "Ti", "Ti", "Ti", "Ti", "Ti", "Ti", "Ti", "Ti", "Al", "Al", "Al", "Al", "Al", "C", "C", "C", "C", "C", "Ti", "Ti", "Ti", "Ti", "Ti", "Ti", "Ti", "Ti", "Ti", "Ti", "Ti", "Ti", "Ti", "Ti", "Ti", "Al", "Al", "Al", "Al", "Al", "C", "C", "C", "C", "C", "Ti", "Ti", "Ti", "Ti", "Ti", "Ti", "Ti", "Ti", "Ti", "Ti", "Ti", "Ti", "Ti", "Ti", "Ti", "Al", "Al", "Al", "Al", "Al", "C", "C", "C", "C", "C", "Ti", "Ti", "Ti", "Ti", "Ti", "Ti", "Ti", "Ti", "Ti", "Ti", "Ti", "Ti", "Ti", "Ti", "Ti", "Al", "Al", "Al", "Al", "Al", "C", "C", "C", "C", "C", "Sr", "Sr", "Sr", "Sr", "Sr", "Sr", "Sr", "Sr", "Sr", "Sr", "Sr", "Sr", "Sr", "Sr", "Sr", "Sr", "Sr", "Sr", "Sr", "Sr", "Sr", "Sr", "Sr", "Sr", "Sr", "Sr", "Sr", "Sr", "Sr", "Sr", "Sr", "Sr", "Sr", "Sr", "Sr", "Sr"], "positions_angstrom": [[-1.452, 21.188, 13.7], [4.48, 0.861, 13.564], [1.463, 5.922, 13.758], [4.47, 11.01, 13.572], [1.501, 16.122, 13.662], [2.956, 23.827, 13.672], [2.935, 3.446, 13.658], [-0.023, 8.523, 13.662], [2.971, 13.61, 13.673], [-0.018, 18.718, 13.676], [1.423, 21.236, 13.613], [1.465, 0.817, 13.741], [4.334, 5.936, 13.534], [1.465, 11.017, 13.723], [-1.509, 16.093, 13.64], [0.022, 23.8, 13.774], [-0.025, 3.413, 13.763], [2.951, 8.479, 13.753], [-0.0, 13.569, 13.766], [2.934, 18.686, 13.775], [2.969, 22.086, 12.56], [2.9, 1.703, 12.557], [0.036, 6.792, 12.55], [2.918, 11.886, 12.55], [-0.005, 16.985, 12.556], [1.492, 22.944, 11.336], [1.442, 2.54, 11.341], [4.443, 7.656, 11.318], [1.458, 12.738, 11.341], [-1.473, 17.829, 11.331], [2.95, 0.009, 11.329], [-0.008, 5.102, 11.324], [2.95, 10.195, 11.325], [-0.005, 15.291, 11.329], [2.941, 20.389, 11.332], [-1.451, 22.923, 11.34], [4.382, 2.568, 11.33], [1.495, 7.636, 11.341], [4.396, 12.738, 11.32], [1.467, 17.838, 11.341], [0.018, 0.0, 11.335], [2.911, 5.096, 11.324], [0.026, 10.19, 11.335], [2.929, 15.283, 11.341], [-0.002, 20.381, 11.34], [0.007, 23.779, 10.125], [-0.008, 3.396, 10.121], [2.946, 8.491, 10.12], [-0.0, 13.588, 10.123], [2.938, 18.684, 10.126], [-1.471, 24.628, 8.925], [4.413, 4.246, 8.925], [1.471, 9.342, 8.925], [-1.471, 14.437, 8.925], [1.471, 19.532, 8.925], [0.0, 22.08, 8.925], [0.0, 1.698, 8.925], [2.942, 6.794, 8.925], [0.0, 11.889, 8.925], [2.942, 16.985, 8.925], [1.471, 24.628, 8.925], [1.471, 4.246, 8.925], [4.413, 9.342, 8.925], [1.471, 14.437, 8.925], [-1.471, 19.532, 8.925], [2.942, 22.08, 8.925], [2.942, 1.698, 8.925], [0.0, 6.794, 8.925], [2.942, 11.889, 8.925], [0.0, 16.985, 8.925], [5.884, 0.0, 7.68], [2.942, 5.096, 7.68], [-0.0, 10.191, 7.68], [2.942, 15.286, 7.68], [-0.0, 20.382, 7.68], [-1.479, 21.235, 6.455], [4.404, 0.854, 6.455], [1.462, 5.949, 6.455], [4.404, 11.044, 6.455], [1.462, 16.14, 6.455], [2.941, 23.772, 6.454], [2.941, 3.39, 6.454], [-0.001, 8.485, 6.454], [2.941, 13.581, 6.454], [-0.001, 18.676, 6.454], [1.477, 21.236, 6.453], [1.477, 0.854, 6.453], [4.419, 5.95, 6.453], [1.477, 11.045, 6.453], [-1.465, 16.14, 6.453], [-0.0, 23.779, 6.577], [-0.0, 3.397, 6.577], [2.941, 8.492, 6.577], [-0.0, 13.588, 6.577], [2.941, 18.683, 6.577], [2.941, 22.082, 5.5], [2.941, 1.7, 5.5], [-0.001, 6.795, 5.5], [2.941, 11.891, 5.5], [-0.001, 16.986, 5.5], [-1.484, 5.909, 16.624], [1.447, 3.074, 16.677], [-1.387, 11.643, 16.648], [1.518, 8.79, 16.671], [-1.541, 17.318, 16.676], [1.439, 14.483, 16.668], [-1.399, 22.923, 16.683], [1.522, 20.11, 16.662], [1.463, 25.711, 16.643], [1.479, 5.939, 20.001], [-1.459, 3.105, 20.036], [1.492, 11.626, 20.008], [-1.458, 8.78, 20.029], [1.473, 17.29, 20.028], [-1.461, 14.455, 20.032], [1.491, 22.932, 20.039], [-1.456, 20.104, 20.032], [-1.456, 25.748, 20.019], [-1.458, 5.951, 23.256], [1.484, 3.12, 23.256], [-1.458, 11.613, 23.256], [1.484, 8.782, 23.256], [-1.458, 17.274, 23.256], [1.484, 14.444, 23.256], [-1.458, 22.936, 23.256], [1.484, 20.105, 23.256], [1.484, 25.767, 23.256], [1.484, 5.951, 26.289], [-1.458, 3.12, 26.289], [1.484, 11.613, 26.289], [-1.458, 8.782, 26.289], [1.484, 17.274, 26.289], [-1.458, 14.444, 26.289], [1.484, 22.936, 26.289], [-1.458, 20.105, 26.289], [-1.458, 25.767, 26.289]]}, "work_of_adhesion_is_capped": "The calculated work to part is larger than the metal's own work of cohesion, so the work of adhesion is the latter. The work to part is the interface's, and a margin of under about 0.1 J/m² doesn't settle which would break first.", "notes_on_the_results": {"known_limit": "The work to part is the strained film's, while the metal's surface energy is the unstrained one. The contact angle, the cap on the work of adhesion and any interface energy therefore mix the two, and may be biased where the strain changes the film's area by over 5%, as it does in this cell. The size of that bias wasn't calculated. "}, "run_times": ["search of a film's placings with PET-MAD (136 atoms): 247 s on 16 vCPUs (AMD EPYC).", "r²SCAN+rVV10 relaxation of a slab, 5 runs (36 to 136 atoms): 49 to 256 s each on 16 vCPUs (AMD EPYC, Intel Xeon)."]}